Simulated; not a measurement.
{"formula": "La2CoMnO6", "space_group": "R-3", "property": "infrared spectrum", "method": {"name": "PBEsol+U (U = 3.32 eV on Co and 3.9 eV on Mn), from the harmonic vibrations at Γ and the Born charges", "program": "dft", "known_error": "In our tests of r²SCAN on 200 measured infrared and Raman lines of 41 crystals, half of the frequencies were within 1.6% and nine in ten within 7%, soft ones worst, but no intensity was compared with a measurement; none of those tests was in PBEsol+U."}, "notes": ["By symmetry, the optical modes are 4Ag + 4Eg, seen in Raman spectra alone; and 5Au + 5Eu, seen in infrared spectra alone.", "The lines are at their harmonic, transverse frequencies. Stability away from Γ wasn't calculated. Only some are described one by one, mostly the strongest. Intensities are areas, averaged over directions and for a mole of the formula as it's written. A relative one has the largest as 100, and is null where symmetry forbids the line. Brackets give the direction of the field that is absorbed. Only the main shares of the kinetic energy are given. A line with no motion named may still stretch bonds.", "The remaining notes are on the crystal's structure and ground state.", "In our tests on oxides, the gap in r²SCAN with a U missed measured ones by 0.5 eV on average, and was about as often too wide as too narrow.", "r²SCAN+U can choose the wrong magnetic order, or give one to a crystal that really has none."], "caution": "Some of these results are doubtful; see the notes after them.", "values": {"infrared_active_lines": 10, "strongest_line_cm-1": 403, "its_intensity_km_per_mol": 2214, "total_intensity_km_per_mol": 9450, "highest_polar_longitudinal_frequency_cm-1": 646, "lines": [{"frequency_cm-1": 23, "symmetry": "Eg", "relative_intensity": null, "raman_active": true, "kinetic_energy": "O 81%, La 19%"}, {"frequency_cm-1": 119, "symmetry": "Au (∥ c)", "relative_intensity": 37, "raman_active": false, "kinetic_energy": "La 41%, O 40%"}, {"frequency_cm-1": 157, "symmetry": "Eu (⊥ c)", "relative_intensity": 46, "raman_active": false, "kinetic_energy": "La 37%, O 34%, Co 17%"}, {"frequency_cm-1": 262, "symmetry": "Au (∥ c)", "relative_intensity": 20, "raman_active": false, "kinetic_energy": "Co 73%, O 25%"}, {"frequency_cm-1": 306, "symmetry": "Eu (⊥ c)", "relative_intensity": 50, "raman_active": false, "kinetic_energy": "Co 41%, O 40%, Mn 17%"}, {"frequency_cm-1": 373, "symmetry": "Au (∥ c)", "relative_intensity": 11, "raman_active": false, "kinetic_energy": "Mn 55%, O 38%"}, {"frequency_cm-1": 403, "symmetry": "Eu (⊥ c)", "relative_intensity": 100, "raman_active": false, "kinetic_energy": "O 50%, Mn 49%"}, {"frequency_cm-1": 551, "symmetry": "Au (∥ c)", "relative_intensity": 61, "raman_active": false, "kinetic_energy": "O 82%, Mn 17%", "motion": "stretches Mn–O and Co–O"}, {"frequency_cm-1": 579, "symmetry": "Eu (⊥ c)", "relative_intensity": 93, "raman_active": false, "kinetic_energy": "O 88%", "motion": "stretches Mn–O and Co–O"}, {"frequency_cm-1": 582, "symmetry": "Ag", "relative_intensity": null, "raman_active": true, "kinetic_energy": "O 100%", "motion": "stretches Mn–O and Co–O"}], "all_absorbing_lines_cm-1": [119, 157, 238, 262, 306, 373, 398, 403, 551, 579], "their_relative_intensities": [37, 46, 8, 20, 50, 11, 0, 100, 61, 93]}, "structure": {"cell": {"a": 5.541, "c": 13.311}, "sites": [["La", "6c", 0, 0, 0.2511], ["Co", "3a", 0, 0, 0], ["Mn", "3b", 0, 0, 0.5], ["O", "18f", 0.0142, 0.444, 0.2481]], "relaxed_in": "r²SCAN+U (U = 2.3 eV on Co and 1.7 eV on Mn)", "starting_structure": "a calculated one from the Open Quantum Materials Database"}, "ground_state": {"method": "r²SCAN+U", "program": "dft", "energy_above_hull_meV_per_atom": 0, "magnetic_order": "ferromagnetic"}, "notes_on_the_results": {"notes": ["Perturbation theory here doesn't take r²SCAN+U with spin, so the crystal was relaxed again in PBEsol+U, with a U of 3.32 eV on Co and 3.9 eV on Mn. These results are for that crystal, and the structure that is given is the one from which it began. The new cell is 1.8% smaller, and its gap on the k-mesh is 1.09 eV.", "The second strongest line, at 579 cm⁻¹, is 93% as strong as the strongest, so a small error could make them change places.", "The Born charges, as means over directions and each element's atoms, are 4.37 for La, 2.48 for Co, 3.87 for Mn and −2.51 for O.", "The lowest vibration at Γ, at 23 cm⁻¹, is too near zero to tell whether the crystal would distort."]}, "run_times": {"this_property": ["PBEsol+U single point, 5 runs (10 atoms, spin-polarised): from 6 s (50 k-points, light settings) to 30 s (7×7×7 k-mesh) on 4 vCPUs, summing to 65 s.", "PBEsol+U search for the lowest filling of the orbitals, 2 runs (10 atoms, 3×3×3 k-mesh, spin-polarised, light settings): 5 to 30 s each on 4 vCPUs (Intel Xeon).", "PBEsol+U relaxation (10 atoms, 80 k-points, spin-polarised, 6 steps): 47 s on 4 vCPUs (AMD EPYC).", "PBEsol+U single point with band energies (10 atoms, 7×7×7 k-mesh, bands at 93 k-points, spin-polarised): 7 s on 16 vCPUs (AMD EPYC).", "PBEsol+U single point with band energies (10 atoms, 7×7×7 k-mesh, bands at 30 k-points, spin-polarised): 32 s on 4 vCPUs (Intel Xeon).", "PBEsol+U DFPT Γ-point phonons, permittivity and Born charges with their ground state (10 atoms, 6×6×6 k-mesh, 8×8×8 k-mesh for the field's response in a reduced basis, spin-polarised): 5.3 min on 16 vCPUs (Intel Xeon).", "Together these used 99 vCPU-minutes."]}}